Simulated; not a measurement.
{"formula": "In", "space_group": "Fm-3m", "property": "the elastic constants, and the bulk, shear and Young's moduli", "method": {"name": "small strains, starting from the crystal as relaxed in r²SCAN+rVV10", "program": "our DFT code", "run_in": "r²SCAN+rVV10", "as_run": ["Our DFT code strained the relaxed crystal, in r²SCAN+rVV10."], "by_quantity": ["elastic constant C₁₁, elastic constant C₁₂, elastic constant C₁₃, elastic constant C₃₃, elastic constant C₄₄, elastic constant C₆₆: r²SCAN+rVV10; in the listed cell's axes, as a mean over any domains of the calculated Fm-3m structure; from a calculation that gave no moduli"], "in_general": "The cell is strained slightly along each independent direction, its atoms are relaxed, and the elastic constants are read from the stresses, in the ground state's own method and magnetic order. The moduli are Hill's means for a dense polycrystal at 0 K. They say how a perfect crystal gives at first, and nothing of when it yields or breaks. Our DFT code, VASP or ABINIT gives the forces and stresses, and our own scripts fit the constants to them. Outside our DFT code they also relax the atoms, and they correct VASP's stress for its cutoff."}, "notes": ["Our DFT code strained the relaxed crystal, in r²SCAN+rVV10."], "caution": "Some of these results are doubtful; see the notes after them.", "structure": {"cell": {"a": 4.682}, "sites": [["In", "4a", 0, 0, 0]], "relaxed_in": "r²SCAN+rVV10", "starting_structure": "a measured one from the Crystallography Open Database"}, "values": {"bulk_modulus_in_GPa": null, "shear_modulus_in_GPa": null, "Young's_modulus_in_GPa": null}, "notes_on_the_results": {"notes": ["Elastic constants in GPa (atoms relaxed under strains of about 2%): C₁₁ = 44.9, C₁₂ = 47.0, C₄₄ = 6.1.", "The crystal is mechanically unstable, and has no moduli: a strain in the proportions ε₁ = ε₂ = −0.5, ε₃ = 1 lowers its energy. That strain's stiffness is so near zero that a small error could reverse this."], "on_the_method": {"caveats": ["The crystal is mechanically unstable, and has no moduli: a strain in the proportions ε₁ = ε₂ = −0.5, ε₃ = 1 lowers its energy. That strain's stiffness is so near zero that a small error could reverse this."]}}, "run_times": {"this_calculation": ["Our DFT code, r²SCAN+rVV10 relaxation in a fixed cell for the elastic constants, 2 runs (1 atom, 25×25×25 k-mesh, 1 step): 7 s each on 16 vCPUs (Intel Xeon)."]}}